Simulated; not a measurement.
{"formula": "ScTaO4", "space_group": "Pnc2", "property": "Seebeck coefficient against doping and temperature", "of": {"carriers": "holes"}, "method": {"name": "Boltzmann equation at a constant relaxation time, on HSE06's bands with spin–orbit coupling, as our own script fitted them to its levels and r²SCAN's", "program": "The DFT code and BoltzTraP2 26.3.1", "known_error": "In our only tests with gaps over 1 eV in r²SCAN, on three oxides and TiCoSb, whose gaps reach 2.2 eV, it fell short of all 14 measured coefficients, typically by a third."}, "notes": ["BoltzTraP2 interpolated the bands from 186 k-points that symmetry leaves distinct, and misses further points near the edges by about 1 meV.", "Each mass is that of one parabolic band with as many holes and the same conductivity or Seebeck coefficient.", "The values without an axis are for grains of all orientations side by side.", "While one sign of carrier conducts, the coefficient depends on how the relaxation time changes with energy, and not on its length. The second set of values has scattering in proportion to the density of states, which in doped crystals missed measurements by more, nearly always falling short, and sometimes had the wrong sign.", "Doping only moves the Fermi level in the static crystal's bands, which is crude at 10²¹ per cm³. Phonon drag and polarons are left out, and whether the crystal can be so doped or so heated isn't calculated.", "The remaining notes are on the crystal's structure and ground state.", "In a wide-gap oxide of Ti, V, Nb, Ta, Mo or W, the gap in r²SCAN is typically 0 to 15% below the measured edge of absorption, by our tests."], "caution": "Some of these results are doubtful; see the notes after them.", "values": {"net_doping_per_cm3": [1e+18, 1e+19, 1e+20, 1e+21], "seebeck_coefficient_microvolt_per_K": {"300 K": [749, 551, 356, 176], "600 K": [838, 639, 441, 247], "900 K": [877, 679, 481, 284]}, "seebeck_coefficient_with_scattering_by_density_of_states_microvolt_per_K": {"300 K": [647, 449, 259, 118], "600 K": [776, 577, 381, 197], "900 K": [836, 638, 440, 248]}, "seebeck_coefficient_by_axis_microvolt_per_K": {"a": {"300 K": [724, 527, 335, 183], "600 K": [883, 685, 488, 300], "900 K": [922, 724, 525, 328]}, "b": {"300 K": [787, 589, 392, 198], "600 K": [851, 653, 454, 256], "900 K": [881, 683, 485, 286]}, "c": {"300 K": [740, 542, 346, 164], "600 K": [818, 620, 422, 226], "900 K": [858, 660, 461, 264]}}, "conductivity_over_relaxation_time_1e18_per_ohm_m_s": {"300 K": [0.0062, 0.062, 0.62, 5.8], "600 K": [0.0052, 0.052, 0.52, 5.0], "900 K": [0.0045, 0.045, 0.45, 4.4]}, "conductivity_over_relaxation_time_by_axis_1e18_per_ohm_m_s": {"a": {"300 K": [0.0026, 0.026, 0.25, 2.1], "600 K": [0.0024, 0.024, 0.24, 2.4], "900 K": [0.0027, 0.027, 0.27, 2.7]}, "b": {"300 K": [0.0043, 0.043, 0.43, 4.6], "600 K": [0.0044, 0.044, 0.44, 4.4], "900 K": [0.0039, 0.039, 0.39, 3.9]}, "c": {"300 K": [0.012, 0.12, 1.2, 11], "600 K": [0.0088, 0.088, 0.87, 8.2], "900 K": [0.0069, 0.069, 0.69, 6.6]}}, "fermi_level_below_the_valence_band_top_eV": {"300 K": [-0.15, -0.09, -0.03, 0.04], "600 K": [-0.37, -0.25, -0.13, -0.01], "900 K": [-0.61, -0.44, -0.26, -0.07]}, "conductivity_mass_in_electron_masses": {"300 K": [4.5, 4.5, 4.6, 4.9], "600 K": [5.4, 5.4, 5.4, 5.6], "900 K": [6.3, 6.3, 6.3, 6.4]}, "seebeck_mass_in_electron_masses": {"300 K": [7.2, 7.2, 7.3, 7.7], "600 K": [7.2, 7.2, 7.2, 7.1], "900 K": [6.5, 6.5, 6.5, 6.4]}, "highest_power_factor_over_relaxation_time_1e10_W_per_m_K2_s": {"300 K": 18, "600 K": 31, "900 K": 35}, "doping_at_that_power_factor_per_cm3": {"300 K": 1e+21, "600 K": 1e+21, "900 K": 1e+21}, "seebeck_coefficient_at_that_power_factor_microvolt_per_K": {"300 K": 176, "600 K": 247, "900 K": 284}, "gap_of_these_bands_eV": 5.25}, "structure": {"cell": {"a": 5.141, "b": 4.781, "c": 5.686}, "sites": [["Sc", "2a", 0, 0, 0], ["Ta", "2b", 0.5, 0, 0.354], ["O", "4c", 0.1862, 0.212, 0.2857], ["O", "4c", 0.342, 0.738, 0.5638]], "relaxed_in": "r²SCAN", "starting_structure": "a calculated one from the Alexandria database"}, "ground_state": {"method": "r²SCAN", "program": "dft", "energy_above_hull_meV_per_atom": 17, "magnetic_order": "none"}, "notes_on_the_results": {"notes": ["The bands are r²SCAN's, corrected by a fit to HSE06's own levels at 43 k-points. Near the edges the fit misses a point that is left out of it by about 5 meV, on average.", "The bands have a gap of 5.25 eV, against a gap of 4.13 eV in r²SCAN with spin–orbit coupling.", "Within 0.3 eV of their top, the valence bands have maxima at Γ (one valley), at Γ (one valley, 0.03 eV lower), at a point near k = (0.12, 0, 0) (2 valleys, in one spin–orbit branch, 0.15 eV lower), at the zone-boundary point k = (0, 0.5, 0) (one valley, 0.15 eV lower) and further off at other points. Here k is in the reciprocal axes of the conventional cell. Valleys with a barrier of under 15 meV between them count as one. Where the coupling parts the spins, a valley that is named for a point may lie beside it.", "The highest power factor is sought among the dopings of 10¹⁷ to 10²¹ per cm³ that give the coefficient the carriers' own sign, and leave the Fermi level within 0.5 eV of the gap. At 300, 600 and 900 K it is still rising at one of those limits.", "The remaining notes are on the crystal's structure and ground state.", "The crystal lies 17 meV per atom above another structure of this formula, one from the Materials Project in space group P2/c."]}, "run_times": {"this_property": ["r²SCAN+SOC single point with band energies, 6 runs (12 atoms, 72 k-points): from 10 s (bands at 12 k-points) to 32 s (bands at 129 k-points) on 16 vCPUs (AMD EPYC), summing to 91 s.", "Gaussian-process model of a hybrid's correction to the bands, 3 runs: 1 to 3 s each on 4 vCPUs (AMD EPYC), summing to 6 s.", "HSE06+SOC single point with band energies, 2 runs (12 atoms, 36 k-points, light settings): 59 s (bands at 13 k-points) and 66 s (bands at 18 k-points) on 16 vCPUs (AMD EPYC).", "BoltzTraP2, band interpolation and Boltzmann transport (12 atoms, 24 bands, 186 irreducible k-points): 11 s on 4 vCPUs (AMD EPYC).", "BoltzTraP2, band interpolation and search for valleys (12 atoms, 24 bands, 186 irreducible k-points): 4 s on 4 vCPUs (AMD EPYC).", "Together these used 59 vCPU-minutes."]}}